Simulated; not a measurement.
{"formula": "NaTm(SeO4)2", "space_group": "P-1", "property": "relaxed structure and formation energy", "method": {"name": "r²SCAN", "program": "our DFT code", "known_error": "On compounds of trivalent lanthanides with 4f in the core in our tests, it missed measured volumes by 1.5% and five formation enthalpies by 0.1 eV per atom on average."}, "notes": ["A learned potential took the relaxation's first steps, and DFT finished it. No distortion of lower symmetry was looked for, except any that an order of spins or orbitals brings, so the crystal may be unstable against one.", "The hull is built from a list of measured and predicted phases of these elements, in the same method. Most of those were relaxed by a learned potential and then loosely by DFT, which in a few left the potential's cell as it was.", "A label such as Se1 counts that element's sites, in the structure's order.", "Our list of phases has no other structure of this formula, so none was compared.", "Tm is calculated as trivalent, with its 4f electrons held in the core, so their moment and levels are left out. Its PAW file is pslibrary's, regenerated with an added f projector that was set by agreement with VASP.", "The gap in r²SCAN is usually too narrow, but the 4f levels that are left out, above all Pr's and Tb's, can really lie inside a wide gap, and make the real one narrower still."], "values": {"formation_energy_eV_per_atom": -1.674, "energy_above_hull_meV_per_atom": 0, "band_gap_eV": 4.3, "gap_is_direct": true, "least_direct_gap_eV": 4.3, "density_g_per_cm3": 5.09, "volume_Å3_per_atom": 12.99, "magnetic_order_without_4f_moments": "none", "dimensions_of_bonding": 3, "is_polar": false, "nearest_neighbours_Å": {"Se–O": 1.61, "Tm–O": 2.27, "Na–O": 2.28}, "neighbours": {"Na": "7 O at 2.28 to 2.70 Å", "Tm": "8 O at 2.27 to 2.46 Å", "Se1 and Se2": "4 O at 1.61 to 1.68 Å [SeO₄ tetrahedron, angles 98 to 117°]", "O1": "1 Se at 1.66 Å, 2 Na at 2.30 and 2.60 Å and 1 Tm at 2.45 Å", "O2, O4 and O7": "1 Se at 1.64 to 1.65 Å, 1 Na at 2.28 to 2.55 Å and 1 Tm at 2.29 to 2.36 Å", "O3": "1 Se at 1.61 Å and 1 Na at 2.32 Å", "O5": "1 Se at 1.64 Å and 1 Tm at 2.27 Å", "O6": "1 Se at 1.68 Å and 2 Tm at 2.37 and 2.46 Å", "O8": "1 Se at 1.63 Å, 1 Tm at 2.28 Å and 1 Na at 2.70 Å"}, "shortest_distances_of_other_pairs_Å": {"Na–Tm": 3.82, "Na–Na": 3.87, "Tm–Tm": 4.0}, "lowest_mixture_of_other_formulas": [{"formula": "Tm2(SeO4)3", "space_group": "R-3c", "share_of_atoms": 0.708, "formation_energy_eV_per_atom": -1.749, "structure_is_by_analogy": true}, {"formula": "Na2SeO4", "space_group": "Fddd", "share_of_atoms": 0.292, "formation_energy_eV_per_atom": -1.49, "structure_is_from": "the Materials Project"}], "energy_above_that_mixture_meV_per_atom": 0}, "structure": {"cell": {"a": 6.629, "b": 6.846, "c": 7.03, "alpha": 79.61, "beta": 83.41, "gamma": 89.61}, "sites": [["Na", "2i", 0.0716, 0.1846, 0.2591], ["Tm", "2i", 0.3356, 0.6831, 0.3259], ["Se", "2i", 0.1248, 0.3062, 0.7265], ["Se", "2i", 0.4395, 0.7846, 0.7953], ["O", "2i", 0.0094, 0.8501, 0.3652], ["O", "2i", 0.0413, 0.5128, 0.2789], ["O", "2i", 0.2, 0.2162, 0.9334], ["O", "2i", 0.2824, 0.7791, 0.631], ["O", "2i", 0.3047, 0.785, 0.0053], ["O", "2i", 0.3359, 0.3827, 0.5767], ["O", "2i", 0.4154, 0.0156, 0.2713], ["O", "2i", 0.4145, 0.4096, 0.1918]], "relaxed_in": "r²SCAN", "before_relaxation": {"source": "a guess, made by putting other elements into another crystal's structure, and relaxing or resizing it with learned potentials", "space_group": "P-1", "cell": {"a": 6.638, "b": 6.815, "c": 7.053, "alpha": 80.24, "beta": 83.68, "gamma": 89.81}, "sites": [["Na", "2i", 0.0676, 0.1841, 0.252], ["Tm", "2i", 0.3364, 0.6841, 0.3251], ["Se", "2i", 0.1232, 0.3087, 0.7248], ["Se", "2i", 0.44, 0.7846, 0.7947], ["O", "2i", 0.0152, 0.8496, 0.3643], ["O", "2i", 0.0448, 0.5107, 0.278], ["O", "2i", 0.1991, 0.2191, 0.9308], ["O", "2i", 0.2825, 0.7786, 0.6296], ["O", "2i", 0.3054, 0.7858, 0.0039], ["O", "2i", 0.3342, 0.3826, 0.5748], ["O", "2i", 0.4137, 0.0153, 0.2714], ["O", "2i", 0.4147, 0.4108, 0.1926]]}}, "notes_on_the_results": {"notes": ["The formation energy is relative to bcc Na, hcp Tm (with weak ferromagnetic 5d moments in r²SCAN; another order or stacking of that metal may lie slightly lower), trigonal Se and O₂ molecules.", "The relaxed crystal is itself among the listed phases, one built by analogy with a form of NaPrSe₂O₈.", "Formation energies here have false steps from one lanthanide to the next. In our tests against measurement, and relative to La₂O₃, the sesquioxides in plain r²SCAN are bound too weakly by 0.4 eV for each Pr, 0.25 for Nd and 0.1 for Sm, and too strongly for Tb to Tm. The energy above the hull mostly cancels these steps. These calculations overstate the lanthanides' contraction. In our r²SCAN tests against measured cells, insulators' volumes were typically 2% too large with Pr or Nd and 1 to 2% too small with Dy to Tm, against 0.5% too large with Y, La or Lu.", "No moments survive from a start with parallel spins.", "The band gap is direct, at Γ."]}, "run_times": {"relaxation_and_ground_state": ["The learned potential PET-OMat, first guess at the structure, which DFT may not use (24 atoms): 11 s on 4 vCPUs (AMD EPYC).", "Our DFT code, r²SCAN single point, 2 runs (24 atoms): 26 s (36 k-points, spin-polarised) and 31 s (140 k-points) on 16 vCPUs.", "Our DFT code, r²SCAN relaxation (24 atoms, 36 k-points, 10 steps): 1.8 min on 16 vCPUs (Intel Xeon).", "Our DFT code, r²SCAN single point with band energies, 2 runs (24 atoms, 36 k-points): 6 s (bands at 7 k-points) and 16 s (bands at 124 k-points) on 16 vCPUs (AMD EPYC).", "Together these used 50 vCPU-minutes."]}}